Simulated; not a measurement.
{"formula": "Rb3NbS4", "space_group": "Pnma", "property": "band gap under pressure", "method": {"name": "r²SCAN+rVV10, from cells of slightly less and more volume with the shape and atoms relaxed, at 0 K", "program": "dft", "known_error": "In our tests of r²SCAN on nine mostly stiff crystals without moments, the gap's dE/d ln V was on average 1.0 eV from the measured one and its dE/dP 7 meV per GPa, though a soft crystal's error per GPa can be many times that."}, "notes": ["The remaining notes are on the crystal's structure and ground state.", "The gap in r²SCAN+rVV10 is typically 20 to 30% too narrow, by our tests."], "caution": "Some of these results are doubtful; see the notes after them.", "structure": {"cell": {"a": 9.56, "b": 10.964, "c": 9.611}, "sites": [["Rb", "4c", 0.1419, 0.25, 0.0853], ["Rb", "8d", 0.0509, 0.5419, 0.2904], ["Nb", "4c", 0.2181, 0.25, 0.5161], ["S", "4c", -0.0019, 0.25, 0.4225], ["S", "4c", 0.1997, 0.25, 0.752], ["S", "8d", 0.1669, 0.5779, 0.9499]], "relaxed_in": "r²SCAN+rVV10", "starting_structure": "a measured one from the Crystallography Open Database"}, "values": {"gap_slope_with_pressure_meV_per_GPa": -11.9, "gap_slope_with_log_volume_eV": 0.24, "least_direct_gap_slope_with_log_volume_eV": 0.24, "hydrostatic_bulk_modulus_GPa": 19.8}, "ground_state": {"method": "r²SCAN+rVV10", "program": "dft", "energy_above_hull_meV_per_atom": 0, "band_gap_eV": 2.79, "magnetic_order": "none"}, "notes_on_the_results": {"notes": ["With 2% less and more volume (steps of 0.02 in ln V), and the shape and atoms relaxed, the pressure changes by +0.42 and −0.38 GPa, which is a bulk modulus of 19.8 GPa. Each 1% of volume changes a by 0.26%, b by 0.39% and c by 0.36%.", "The r²SCAN+rVV10 gap changes by −5 meV when squeezed and by +4 meV when stretched, so dE/d ln V is 0.24 eV and dE/dP is −11.9 meV per GPa.", "The gap stays direct, so the least direct gap has nearly the same slope.", "A slope of under 1 eV in the volume is within the method's error, so even its sign is unsure."]}, "run_times": {"this_property": ["r²SCAN+rVV10 relaxation in a fixed cell, 6 runs (32 atoms, 36 k-points): from 16 s (1 step) to 36 s (4 steps) on 16 vCPUs (AMD EPYC), summing to 2.9 min.", "r²SCAN+rVV10 single point with band energies, 3 runs (32 atoms, bands at 64 k-points): from 30 s to 39 s (both of those: 3×3×3 k-mesh) on 16 vCPUs (AMD EPYC), summing to 1.8 min.", "Together these used 74 vCPU-minutes."]}}